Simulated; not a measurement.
{"formula": "MoPd6Ga", "space_group": "P4/mmm", "property": "magnetic moments under pressure", "method": {"name": "r²SCAN, from cells of slightly less and more volume with the shape and atoms relaxed, at 0 K", "program": "dft", "known_error": "In our tests of r²SCAN on three strongly magnetic metals, the net moment's fall with pressure was within 12% of the measured one in two of them, but three times too small in YFe₂, and in 29 crystals whose d ln m/d ln V was 1 or more, another meta-GGA found no magnetic order in half, and typically differed by a factor of two in the rest."}, "notes": ["The remaining notes are on the crystal's structure and ground state.", "r²SCAN can give a metal moments that are too large, or that the real one lacks, and can choose the wrong order."], "structure": {"cell": {"a": 3.897, "c": 7.796}, "sites": [["Mo", "1a", 0, 0, 0], ["Pd", "1c", 0.5, 0.5, 0], ["Pd", "1d", 0.5, 0.5, 0.5], ["Pd", "4i", 0, 0.5, 0.2473], ["Ga", "1b", 0, 0, 0.5]], "relaxed_in": "r²SCAN", "starting_structure": "a calculated one from the Alexandria database"}, "values": {"log_moment_slope_with_log_volume": 1.92, "hydrostatic_bulk_modulus_GPa": 193}, "ground_state": {"method": "r²SCAN", "program": "dft", "energy_above_hull_meV_per_atom": 45, "magnetic_order": "antiferromagnetic"}, "notes_on_the_results": {"notes": ["With 2% less and more volume (steps of 0.02 in ln V), and the shape and atoms relaxed, in the same magnetic order, the pressure changes by +4.08 and −3.66 GPa, which is a bulk modulus of 193 GPa. Each 1% of volume changes a by 0.33% and c by 0.35%.", "The integral of the spin density's size, which is 0.18 μB per atom, changes by −3.79% when squeezed and by +3.90% when stretched, so d ln m/d ln V is 1.92."]}, "run_times": {"this_property": ["r²SCAN relaxation in a fixed cell, 7 runs (16 atoms, 392 k-points, spin-polarised): from 19 s (1 step) to 1.8 min (3 steps) on 16 vCPUs, summing to 6.1 min."]}}